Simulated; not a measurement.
{"formula": "Sc2Au3Zn", "space_group": "P-3m1", "property": "Mössbauer parameters", "of": {"nucleus": "197Au"}, "method": {"name": "r²SCAN", "program": "dft", "known_error": "Those of linear gold(I) were 11 to 38% too small, and those of square-planar gold(III) up to 1.9 mm/s off, most of all where the measured one is near zero."}, "notes": ["Spin–orbit coupling is left out, which can move the gradients at and beside Au. In our tests it moved some heavy elements' by next to nothing, and Bi's in Bi₂Se₃ by over half.", "The line was fitted to shifts from −1.47 to +2.45 mm/s, so one outside that range may be further off."], "structure": {"cell": {"a": 4.682, "c": 11.453}, "sites": [["Sc", "1a", 0, 0, 0], ["Sc", "1b", 0, 0, 0.5], ["Sc", "2d", "1/3", "2/3", 0.1821], ["Au", "2c", 0, 0, 0.2491], ["Au", "2d", "1/3", "2/3", 0.4265], ["Au", "2d", "1/3", "2/3", 0.9275], ["Zn", "2d", "1/3", "2/3", 0.6685]], "relaxed_in": "r²SCAN", "starting_structure": "a calculated one from the Alexandria database"}, "values": {"sites": {"Au1": {"isomer_shift_mm_per_s": null, "quadrupole_splitting_mm_per_s": null}, "Au2": {"isomer_shift_mm_per_s": null, "quadrupole_splitting_mm_per_s": -0.19, "Vzz_1e21_V_per_m2": -1.75, "asymmetry": 0, "Vzz_axis": "along c (along its bonds to Sc and Zn)"}, "Au3": {"isomer_shift_mm_per_s": null, "quadrupole_splitting_mm_per_s": null}}}, "ground_state": {"method": "r²SCAN", "program": "dft", "energy_above_hull_meV_per_atom": 64, "magnetic_order": "none"}, "notes_on_the_results": {"notes": ["The parameters are for atoms at rest. Velocities are for the γ ray of 77.3 keV. The splitting has the sign of eQVzz, for the ground level's tabulated quadrupole moment Q of +547 mb (Stone, IAEA, INDC(NDS)-0833, 2021). A site's number counts its element's sites in the structure's order.", "At Au1 the isomer shift comes out as +5.78 mm/s.", "At Au1 the calculation gives a quadrupole splitting of +0.01 mm/s, from Vzz = +0.119 along c (towards a neighbouring Sc) and η = 0 (a coarser mesh of k-points changes it by 0.02 mm/s), with Vzz in 10²¹ V/m². The mesh changes the quadrupole splitting by more than its size, so it isn't given as a value.", "At Au2 the isomer shift comes out as +4.75 mm/s.", "At Au3 the isomer shift comes out as +5.47 mm/s.", "At Au3 the calculation gives a quadrupole splitting of 0.00 mm/s, from Vzz = −0.008 along c (along its bonds to Sc and Zn) and η = 0 (a coarser mesh of k-points changes it by 0.01 mm/s), with Vzz in 10²¹ V/m². The mesh changes the quadrupole splitting by more than its size, so it isn't given as a value.", "By Löwdin's projections in the DFT code, Au1's d orbitals hold 9.64 electrons, and dxy + dx²−y² − (dxz + dyz)/2 − dz² is +0.01, with z along the axis of Vzz; Au2's d orbitals hold 9.66 electrons, and dxy + dx²−y² − (dxz + dyz)/2 − dz² is 0.00, with z along the axis of Vzz; Au3's d orbitals hold 9.62 electrons, and dxy + dx²−y² − (dxz + dyz)/2 − dz² is −0.01, with z along the axis of Vzz. These counts move charge from anions to cations, so they compare only between sites with like neighbours, and to about 0.03 electron. A positive imbalance makes Vzz more positive, but uneven p orbitals, which aren't counted, often outweigh it.", "The isomer shift is against a source in Pt, from the density at the nucleus by a straight line that is fitted to the measured shifts of 12 sites. It misses those by nearly a fifth of their range, so the shift isn't given as a value."]}, "run_times": {"this_property": ["r²SCAN single point with electric field gradients (12 atoms, 1,125 k-points): 90 s on 4 vCPUs (Intel Xeon).", "r²SCAN single point with electric field gradients on a coarser k-mesh as a check (12 atoms, 540 k-points): 83 s on 4 vCPUs (Intel Xeon).", "r²SCAN single point (12 atoms, 540 k-points): 23 s on 4 vCPUs (AMD EPYC).", "Together these used 13 vCPU-minutes."]}}